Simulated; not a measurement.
{"formula": "La4FeSb2Se10", "space_group": "Pbcm", "property": "a calculation that gave no result", "of": {"calculation": "magnetocrystalline anisotropy", "settings": {"functional": "r2SCAN", "self-consistent": false}}, "method": {"name": "magnetocrystalline anisotropy, for the crystal as relaxed in r²SCAN+rVV10", "program": "dft"}, "notes": ["The remaining notes are on the crystal's structure and ground state.", "Without a U, the gap in r²SCAN+rVV10 of a compound with moments on an open d shell can be several times too narrow.", "r²SCAN+rVV10 can choose the wrong magnetic order, or give one to a crystal that really has none."], "caution": "The crystal's structure or ground state is in some doubt; see the notes after the results.", "structure": {"cell": {"a": 15.621, "b": 7.931, "c": 13.853}, "sites": [["La", "4c", 0.1245, 0.25, 0], ["La", "4c", 0.6253, 0.25, 0], ["La", "4d", 0.1891, 0.6245, 0.25], ["La", "4d", 0.4348, 0.3699, 0.25], ["Fe", "4c", 0.3777, 0.25, 0], ["Sb", "4d", 0.0343, 0.9519, 0.25], ["Sb", "4d", 0.2841, 0.048, 0.25], ["Se", "4d", 0.1258, 0.2404, 0.25], ["Se", "4d", 0.3745, 0.7575, 0.25], ["Se", "8e", 0.045, 0.5806, 0.1016], ["Se", "8e", 0.2065, 0.5874, 0.602], ["Se", "8e", 0.2895, 0.077, 0.6023], ["Se", "8e", 0.4642, 0.0814, 0.1055]], "relaxed_in": "r²SCAN+rVV10", "starting_structure": "a measured one from the Crystallography Open Database"}, "ground_state": {"method": "r²SCAN+rVV10", "program": "dft", "energy_above_hull_meV_per_atom": 5, "magnetic_order": "antiferromagnetic"}, "notes_on_the_results": {"notes": ["The anisotropy is not settled, since the spins' response to spin–orbit coupling comes out unstable. An unstable response may be the method's fault, or the calculated collinear order may be no minimum.", "The remaining notes are on the crystal's structure and ground state.", "The ground state's band edges weren't searched for again with spin–orbit coupling, so its gap with that may be too wide."]}, "run_times": {"this_calculation": ["r²SCAN single point with force-theorem magnetic anisotropy, stopped by an error, 2 runs (68 atoms, 8 k-points, spin-polarised): 41 to 50 min each on 16 vCPUs (AMD EPYC).", "r²SCAN single point with force-theorem magnetic anisotropy, stopped by an error (68 atoms, 8 k-points, spin-polarised): 27 min on 32 vCPUs (AMD EPYC).", "Together these used 39 vCPU-hours."]}}